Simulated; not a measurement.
{"material": "I4₁md NbAs(001) on Fd-3m ScNi₂(100)", "family": "joints between two conductors", "design": {"substrate": "ScNi2", "film": "NbAs", "fit": 1}, "method": "One abrupt interface between two stoichiometric slabs in vacuum, at 0 K, with the film strained to the substrate. Indices are on the axes of each space group's standard setting. Each crystal was relaxed beforehand in r²SCAN+rVV10 in VASP. The learned potential PET-MAD ranked its faces and endings, and with D3 chose the arrangement, and but for magnetic metals and some other magnets set the film's thinning and inner displacements and each slab's far face, which DFT holds as they are. On earlier builds of our DFT code (PAW, 480 eV, dipole correction), r²SCAN+rVV10 first relaxed up to 6 Å on each side of the interface, and the same atoms of each slab alone, for up to three pairs of endings. The reported pair is the one that then had the highest work of separation less the cost of its two cuts, which is the potential's less what the bare slabs gain in DFT. The (001) of NbAs is cut with its metal outermost. Wherever its bare slab's outer plane isn't yet wholly of As, the method starts that slab again with its outer bilayer slid and turned over, so that each Nb lies over an atom of As in the next bilayer, and each As over one of Nb. The film is then joined to the substrate again. PET-MAD, with D3, tries 48 placings of the two relaxed slabs as rigid bodies, and r²SCAN+rVV10 relaxes the best. That cell ends within 0.05 J/m² of the first, so the first is reported. In the reported joined cell, NbAs's outer plane is still wholly of Nb. The other bare slab is the search's own, and may not be its lowest.", "check_against_measurements": {"summary": "The works were compared with published values for 30 pairs. The 6 pairs of solid elements, whose values rest on estimated surface energies, were 0.27 J/m² off (root mean square), but the 24 of a metal on a carbide, nitride or boride, mostly measured as liquid drops and then raised by 28% (the median by which the solid metals' calculated surface energies exceed their liquids' measured surface tensions), were 1.3 J/m² too high on average, and their differences hardly beat predicting none (1.15 against 1.26 J/m²). The work functions of 41 faces, nearly all of elements, were 0.31 eV off, and 0.11 eV too low on average. Works between other compounds, and the distance, are unchecked. About a fifth of the library was added after this comparison: most of its magnets, ordered alloys and semimetals, every crystal of over 24 atoms, and those with Pr, Nd or a noble gas.", "properties": {"work of separation": {"bar": "missed, with an error in a change of 1.18 J/m², against a bar of 0.45 and 1.44 for predicting no change", "least_change_taken_as_resolved": "1.45 J/m²"}, "contact potential": {"bar": "missed, with an error in a change of 0.41 eV, against a bar of 0.30 and 0.82 for predicting no change", "least_change_taken_as_resolved": "0.45 eV"}}}, "warnings": ["Nothing tests how far the two crystals would react in time, or whether this interface could be grown. Other faces, endings or oxygen contents can give very different values."], "caution": "Some of these results are doubtful; see the notes after them.", "substrate": {"formula": "ScNi2", "space_group": "Fd-3m", "lattice_lengths_A": [6.838, 6.838, 6.838], "face": "(100)", "cells_in_the_ending": 1, "outer_planes_before_relaxing": "Ni, Sc at 0.9 Å, Ni₂ at 1.7 Å, Sc at 2.6 Å (the cut goes through a plane of Ni₂, and leaves it partly filled, with Ni)", "on_the_relaxed_bare_face": "each element's outermost atom lies at a depth of 0.0 Å for Ni and 0.4 Å for Sc", "bare_work_function_eV": 3.87}, "film": {"formula": "NbAs", "space_group": "I4_1md", "lattice_lengths_A": [3.454, 3.454, 11.718], "face": "(001)", "cells_in_the_ending": 1, "outer_planes_before_relaxing": "Nb, As at 1.0 Å, Nb at 2.9 Å", "on_the_relaxed_bare_face": "each element's outermost atom lies at a depth of 0.0 Å for As and 1.0 Å for Nb", "note": "The lattice lengths are the unstrained crystal's, and the bare levels the strained film's.", "bare_work_function_eV": 4.45}, "fit": "2 cells of NbAs(001) on 1 of ScNi₂(100), with [110] along [011], in 23.4 Å² and 37 atoms; the film is strained by −1.0% and −1.0% in the plane and +1.2% along its normal", "values": {"work_of_separation_J_per_m2": 2.61, "shortest_distance_across_A": null, "contact_potential_eV": 0.58}, "standard_errors": {"work_of_separation_J_per_m2": 0.15, "shortest_distance_across_A": null, "contact_potential_eV": 0.23}, "definitions": {"work_of_separation_J_per_m2": "The energy to part the interface into two relaxed slabs, with the film still strained.", "shortest_distance_across_A": "The shortest distance between an atom of the substrate and one of the film.", "contact_potential_eV": "The film's work function less the substrate's, on the bare faces that join.", "standard_errors": "Rough allowances for tied endings, a field in a slab, charge in r²SCAN's bands or a semimetal's gap on the k-mesh. They aren't statistical, and leave out the method's own error."}, "search": ["the learned potential PET-MAD, with D3's dispersion, relaxed 30 placings of 3 pairs of endings, and has a work of separation of 4.88 J/m² for this one, against its own bare slabs", "ScNi₂ ends, before relaxing and in one cell of its face, in Ni, Sc at 0.9 Å, Ni₂ at 1.7 Å, Sc at 2.6 Å (the cut goes through a plane of Ni₂, and leaves it partly filled, with Ni)", "NbAs ends, before relaxing and in one cell of its face, in Nb, As at 1.0 Å, Nb at 2.9 Å"], "other_endings": ["ranked 0.07 J/m² behind, before the first pair was started again, was the pair with ScNi₂ ending in Ni₂, Sc at 0.9 Å, Ni₂ at 1.7 Å, Sc at 2.6 Å", "ranked 0.14 J/m² behind, before the first pair was started again, was the pair with ScNi₂ ending in Sc, Ni₂ at 0.9 Å, Sc at 1.7 Å, Ni₂ at 2.6 Å", "only the first pair of endings was started again, so the others' values aren't given", "another pair of endings tied with the first, in that ranking or in the potential's alone"], "bonding": null, "structure": {"cell_A": [[4.835, 0.0, 0.0], [0.0, 4.835, 0.0], [0.0, 0.0, 35.84]], "symbols": "Ni Sc Ni Ni Sc Ni Ni Sc Ni Ni Sc Ni Ni Sc Ni Ni Sc Ni Ni Sc Ni As Nb As Nb As Nb As Nb As Nb As Nb As Nb As Nb", "substrate_atoms": 21, "positions_from_the_learned_potential_A": [[4.83, 3.24, 6.79], [2.42, 2.34, 7.24], [3.65, 4.84, 8.1], [1.18, 0.0, 8.1], [4.83, 2.35, 9.0], [2.42, 1.22, 9.76], [2.41, 3.64, 9.77], [4.83, 4.81, 10.64], [1.21, 2.42, 11.49], [3.62, 2.42, 11.49], [2.42, -0.0, 12.33], [4.83, 3.63, 13.18], [4.83, 1.2, 13.18], [2.43, 2.42, 14.04], [3.62, 0.0, 14.89], [1.22, 4.83, 14.86], [0.04, 2.41, 15.71], [2.41, 1.19, 16.63], [2.41, 3.63, 16.61], [0.27, 4.82, 17.34], [3.74, 2.42, 18.04], [2.05, 3.62, 29.05], [2.05, 1.2, 28.1], [3.26, 4.83, 26.1], [0.84, 4.83, 25.11], [2.06, 1.21, 23.15], [2.04, 3.64, 22.16], [3.36, 2.43, 20.3], [1.04, 2.39, 19.18], [4.46, 1.2, 29.05], [4.46, 3.62, 28.1], [0.84, 2.41, 26.1], [3.26, 2.42, 25.11], [4.46, 3.62, 23.16], [4.48, 1.19, 22.19], [0.71, 4.8, 20.19], [3.04, 0.0, 19.26]], "relaxed_positions_A": [[4.83, 3.24, 6.79], [2.42, 2.34, 7.24], [3.65, 4.84, 8.1], [1.18, 0.0, 8.1], [4.83, 2.35, 9.0], [2.42, 1.22, 9.76], [2.41, 3.64, 9.77], [4.83, 4.81, 10.64], [1.21, 2.42, 11.49], [3.62, 2.42, 11.49], [2.42, 0.0, 12.33], [4.83, 3.63, 13.18], [4.84, 1.21, 13.17], [2.43, 2.42, 14.03], [3.63, 0.01, 14.89], [1.24, 4.83, 14.86], [0.03, 2.41, 15.71], [2.44, 1.2, 16.59], [2.46, 3.62, 16.58], [0.35, 4.82, 17.39], [3.72, 2.41, 18.06], [2.02, 3.63, 29.15], [2.02, 1.21, 28.2], [3.23, 4.84, 26.2], [0.81, 4.84, 25.21], [2.02, 1.23, 23.24], [2.01, 3.65, 22.24], [3.28, 2.41, 20.35], [0.93, 2.4, 19.28], [4.44, 1.21, 29.15], [4.44, 3.63, 28.2], [0.81, 2.42, 26.2], [3.23, 2.43, 25.21], [4.43, 3.63, 23.25], [4.44, 1.21, 22.26], [0.7, 4.81, 20.25], [3.04, -0.0, 19.3]], "largest_force_eV_per_A": 0.036}, "notes_on_the_results": {"warnings": ["Alone, the slab of NbAs has rearranged, moving an atom of Nb by 2.1 Å. Its bare levels are that slab's, and the work is measured against it.", "The new slab is one more start, and not a search of the face's reconstructions, and the second joined cell is one more placing. A lower joined cell would have a higher work, and could have another line-up and dipole. The comparison with measurements had each search's own bare slabs and joined cell, so it doesn't test a work that is found this way.", "The pairs of endings were ranked before this one was started again, and another could come first if it were too. The standard errors don't allow for that.", "The two joined cells are within 0.15 J/m² of each other, so either may form."], "why_null": "Values of shortest_distance_across_A and bonding that aren't known to be sound are left out."}, "run_times": ["structure search with the learned potential PET-MAD and D3 (37 atoms): 120 s on 16 vCPUs (AMD EPYC).", "r²SCAN+rVV10 relaxation of a slab in our DFT code, 7 runs (16 to 37 atoms): 30 to 176 s each on 16 vCPUs (AMD EPYC, Intel Xeon).", "r²SCAN+rVV10 single point of a slab in our DFT code, 7 runs (16 to 37 atoms): 25 to 174 s each on 16 vCPUs (AMD EPYC, Intel Xeon).", "r²SCAN+rVV10 single point of a slab in our DFT code, 5 runs (16 to 37 atoms): 23 to 414 s each on 8 vCPUs (AMD EPYC, Intel Xeon).", "r²SCAN+rVV10 relaxation of a slab in our DFT code, 2 runs (16 to 37 atoms): 40 to 401 s each on 8 vCPUs (AMD EPYC, Intel Xeon).", "search of a film's placings with the learned potential PET-MAD and D3 (37 atoms): 32 s on 16 vCPUs (Intel Xeon)."]}